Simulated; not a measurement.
{"formula": "C5H7CdCl2N3O3", "space_group": "P-1", "property": "refractive index and optical absorption", "method": {"name": "r²SCAN+rVV10 by independent particles, moved to HSE06's gap, without excitons, local fields, phonons or spin–orbit coupling", "program": "dft", "known_error": "In our tests on 54 crystals with direct gaps over 1.2 eV, it missed the refractive index measured below the gap by 3% on average, while Abbe numbers were about a quarter too high, and absorption near the edge was often only half the measured."}, "notes": ["Local fields would lower the index and the absorption most for light polarised perpendicular to its chains.", "The onsets share the error of HSE06's gap. In our tests on 150 semiconductors to which it gave 1 to 4 eV, HSE06 missed the measured gap by 0.3 eV on average, and was up to about 1 eV too narrow in ionic ones.", "Coordinates of k are in the reciprocal axes of the conventional cell.", "The remaining notes are on the crystal's structure and ground state.", "The gap in r²SCAN+rVV10 is typically 20 to 30% too narrow, by our tests."], "values": {"refractive_index_at_long_wavelengths": 1.8, "electronic_permittivity": 3.23, "refractive_index_at_589_nm": 1.87, "refractive_index_at_589_nm_by_polarisation": {"at 33° from a": 1.62, "at 35° from c": 1.9, "at 56° from c": 2.06}, "birefringence_at_long_wavelengths": 0.346, "birefringence_at_589_nm": 0.434, "abbe_number": 12, "onset_of_direct_absorption_at_1_per_μm_eV": 3.25, "onset_above_band_gap_eV": 0.02, "onset_of_direct_absorption_at_10_per_μm_eV": 3.28, "direct_absorption_at_589_nm_per_μm": 0, "efficiency_of_an_ideal_solar_cell_0.5_μm_thick_by_direct_absorption_percent": 2.5}, "structure": {"cell": {"a": 6.891, "b": 7.599, "c": 9.967, "alpha": 98.16, "beta": 98.75, "gamma": 110.4}, "sites": [["Cd", "2i", 0.2297, 0.0104, 0.4208], ["C", "2i", 0.1618, 0.9299, 0.1012], ["C", "2i", 0.3099, 0.5438, 0.7732], ["C", "2i", 0.3476, 0.1202, 0.1425], ["C", "2i", 0.4148, 0.6323, 0.6798], ["C", "2i", 0.4497, 0.2105, 0.0417], ["O", "2i", 0.0722, 0.8623, 0.1935], ["O", "2i", 0.1109, 0.8505, 0.9744], ["O", "2i", 0.2155, 0.4689, 0.1038], ["N", "2i", 0.3782, 0.6247, 0.9087], ["N", "2i", 0.3883, 0.1424, 0.9061], ["N", "2i", 0.4181, 0.2007, 0.2755], ["H", "2i", 0.0834, 0.3503, 0.0753], ["H", "2i", 0.1719, 0.4107, 0.7445], ["H", "2i", 0.2181, 0.5409, 0.1927], ["H", "2i", 0.2562, 0.0201, 0.873], ["H", "2i", 0.2975, 0.5599, 0.9829], ["H", "2i", 0.3631, 0.5734, 0.5695], ["H", "2i", 0.4621, 0.209, 0.8359], ["Cl", "2i", -0.0054, 0.2132, 0.4419], ["Cl", "2i", 0.45, 0.7816, 0.3768]], "relaxed_in": "r²SCAN+rVV10", "starting_structure": "a measured one from the Crystallography Open Database"}, "ground_state": {"method": "r²SCAN+rVV10", "program": "dft", "energy_above_hull_meV_per_atom": 142, "magnetic_order": "none"}, "notes_on_the_results": {"notes": ["Every transition is moved up by 0.78 eV, which makes the least direct gap 3.25 eV, as in HSE06. The band gap in HSE06 is 3.23 eV, and without phonons nothing is absorbed between the two.", "The transition across r²SCAN+rVV10's least direct gap, at the zone-boundary point k = (0, 0.5, −0.5), is weak: its Kane energy 2|p|²/m is 0.64 eV, as a mean over polarisations. The first transition at that point whose mean Kane energy is 1 eV or more lies 1.55 eV higher. But absorption is strong just above that gap, so the transition across the least direct gap doesn't describe the edge.", "Some polarisation reaches 1 per μm at 3.25 eV, and at 3.88 eV all of them do, a spread of 0.63 eV. The first polarisation lies at 49° from b and the last at 17° from c, 81° apart.", "Up to 10 eV, the mean ε₂, smoothed, has 5 peaks, of which the lowest in energy and the most prominent are 2.4 at 3.4 eV, 2.1 at 5.2 eV, 2.2 at 7.2 eV and 2.8 at 8.8 eV."]}, "run_times": {"this_property": ["HSE06 single point with band energies (42 atoms, 24 k-points, bands at 7 k-points): 37 s on 32 vCPUs (AMD EPYC).", "r²SCAN+rVV10 single point with independent-particle optics, 2 runs (42 atoms, 48 k-points): 31 s (1 k-point for the optics, 57 empty bands) and 6.1 min (109 empty bands) on 16 vCPUs (AMD EPYC).", "Together these used 2.1 vCPU-hours."]}}